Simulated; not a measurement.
{"material": "amorphous SiO₂/largely crystalline HfO₂ with an oxide layer of 75% Zr and 25% Pm", "family": "dipole layers between amorphous silica and largely crystalline hafnia", "design": {"dopant": "Zr", "codopant": "Pm", "share": 25}, "added_cations_1e14_per_cm2": {"Pm": 1.81, "Zr": 5.44}, "method": "Learned potentials made this structure. NEP89 quenched the two films, and PET-MAD relaxed them, and then, with every mass set to 25 u, melted the middle of the stack at 5000 K, held it at 3200 K for 4.5 ps, cooled it to 1400 K in 9 ps and then to 100 K, and relaxed it. r²SCAN in our DFT code at 500 eV (PAW, Γ point, dipole correction) then relaxed it for up to 12 steps, towards 0.12 eV/Å. Atoms tagged 0 stayed where the potentials put them, and those tagged 2 moved as one body. The undoped stacks' and crystalline oxides' values were calculated beforehand in our DFT code, with the same PAW files. A threshold shift is the vacuum step of a blank, which is the same stack with a layer of HfO₂, less this stack's. The learned potential is poor for open 4f shells, so it melted La in place of Pm, and only the DFT relaxation tells the two apart. There Pm is trivalent, with its 4f electrons held in the core, so their levels are left out of the gap.", "check_against_measurements": "This method missed its check: for six elements, differences between mean shifts were 0.32 V off, where 0.25 was allowed and predicting no change gives 0.44. That supports a large change's direction, and not its size. The other quantities are unchecked. No measured shift was compared for Pm. No measured shift was compared for Zr.", "limits": "There is no silicon channel, gate metal or fixed charge, and the layer was put at the interface by hand. The potentials have no explicit long-range electrostatics. PET-MAD's energies favour large dipoles more than r²SCAN's do, so it probably exaggerates differences between layers. The slab's free faces can set its gap. The melt's height is fixed by an assumed volume for each oxide, which the added thickness mostly repeats.", "note": "This is one small glass. Its step scatters from glass to glass by 0.6 to 1.2 V, depending on the layer, so only the mean of many is a prediction. A state's shares are as our DFT code divides it among the atoms, and another division would give other shares.", "caution": "Some of these results are doubtful; see the notes after them.", "zero_of_the_shifts": "The blank only adds HfO₂ to HfO₂, which should shift nothing, yet its vacuum step lies 0.26 ± 0.05 V from that of the stack with no layer, for an unknown cause. So the zero of these shifts is unsure by about that much, and those from the blank were mostly more negative than the measured ones. This layer's mean shift is negative from the blank and positive from the stack with no layer, so the calculation doesn't show which way it moves a threshold.", "threshold_shift_of_all_cells_V": {"mean": -0.224, "standard_error": 0.069, "cells": 126, "mean_from_the_stack_with_no_layer": 0.037}, "r2SCAN": {"vacuum_step_hafnia_less_silica_eV": -1.556, "slab_gap_eV": 4.261, "highest_filled_state_shares": {"O": 0.94, "Si": 0.01, "Hf": 0.02, "Zr": 0.02, "Pm": 0.01}, "lowest_empty_state_shares": {"O": 0.33, "Si": 0.0, "Hf": 0.14, "Zr": 0.52, "Pm": 0.01}, "threshold_shift_V": 0.063, "largest_force_left_eV_per_angstrom": 0.079, "dopants": {"Pm": {"effective_coordination_number": 5.84, "oxygen_bond_angstrom": 2.395, "share_of_its_oxygens_on_Si": 0.42, "share_of_its_oxygens_on_Hf": 0.33}, "Zr": {"effective_coordination_number": 5.17, "oxygen_bond_angstrom": 2.086, "share_of_its_oxygens_on_Si": 0.19, "share_of_its_oxygens_on_Hf": 0.63}}, "Si_O_Si_bridges": 46, "oxygens_on_one_Si": 5, "O_O_bonds": 0}, "HSE06_on_that_structure": {"vacuum_step_hafnia_less_silica_eV": -1.657, "slab_gap_eV": 5.353}, "structure_from_the_learned_potentials": {"cell_angstrom": [10.5, 10.5, 29.0], "elements": "O Si Si O O Si Si O O Si O O Si O O O O O Si O O O O O O O O O Si O O Si O O O Si Si O O O Si O O O Si O O Si O O Si Si Si O Si O O O O Si O O Si Si Si O Si Si O O O O Hf Hf O Hf Hf O O O Hf Hf O O O O O O O O O O Hf O O O Hf Hf Hf O O O O O O Hf O Hf O O O O O O O O O Hf Hf Hf O O O Hf O O O Hf O O Hf Hf Hf O O Hf O O Hf O O Hf O Hf Zr O Pm Zr O O O O O O O Zr O Zr O O Zr O O Pm O Zr O", "tags": "10001011111010010011000010101010111011110000100001011100011010100010011012111211221212221212222112122111222112121122222121111112121121222211112211111111111111111111111", "positions_angstrom": [[10.333, 0.034, 10.066], [2.773, 7.508, 6.091], [5.548, 6.995, 6.896], [3.584, 1.217, 7.836], [2.702, 2.135, 10.081], [3.217, 6.475, 8.602], [0.023, 5.021, 10.562], [3.125, 3.365, 12.397], [4.08, 10.397, 10.185], [4.5, 10.286, 11.762], [8.347, 2.506, 9.193], [2.497, 7.604, 7.691], [3.245, 2.153, 13.467], [8.548, 8.969, 5.934], [0.393, 4.509, 6.67], [0.813, 8.972, 12.042], [6.854, 7.806, 7.408], [10.115, 5.268, 9.033], [3.9, 1.294, 9.401], [4.252, 8.762, 12.157], [9.142, 8.653, 8.504], [6.147, 5.694, 6.134], [2.276, 0.732, 5.704], [8.913, 0.657, 7.471], [1.382, 4.19, 10.673], [10.33, 0.14, 5.326], [10.464, 0.854, 12.753], [8.212, 4.478, 7.377], [10.235, 10.142, 11.667], [4.796, 1.503, 5.554], [9.363, 4.028, 11.261], [2.027, 4.667, 6.624], [2.746, 6.799, 10.153], [8.625, 9.818, 11.904], [5.266, 2.117, 9.775], [0.05, 9.358, 8.924], [5.46, 3.719, 9.586], [3.586, 0.767, 12.669], [6.064, 0.1, 12.016], [3.057, 8.81, 14.604], [6.69, 4.342, 6.835], [7.545, 0.778, 5.21], [4.416, 7.71, 5.939], [2.776, 3.269, 6.214], [7.498, 0.333, 11.35], [5.593, 3.934, 7.977], [2.401, 5.958, 5.656], [9.656, 5.201, 7.486], [9.346, 6.672, 6.875], [7.945, 1.905, 11.682], [8.824, 0.057, 5.939], [2.834, 3.565, 10.83], [1.455, 7.522, 11.09], [0.863, 8.231, 9.709], [1.202, 10.078, 6.031], [2.55, 5.073, 8.112], [4.798, 6.534, 8.256], [0.24, 6.378, 11.391], [4.116, 4.385, 10.203], [6.364, 1.635, 5.967], [6.785, 4.113, 10.458], [6.475, 1.238, 7.549], [8.096, 3.164, 10.654], [3.366, 1.736, 6.321], [7.773, 1.135, 8.533], [0.888, 9.844, 7.622], [3.568, 7.883, 13.314], [8.456, 7.984, 7.199], [6.737, 3.186, 5.722], [2.302, 7.125, 12.619], [7.387, 0.151, 9.741], [1.851, 8.677, 5.438], [4.484, 3.05, 19.734], [4.584, 2.094, 23.364], [4.406, 2.519, 14.503], [8.192, 2.995, 19.718], [1.202, 8.202, 19.68], [2.833, 0.946, 23.788], [2.954, 3.945, 16.449], [7.894, 9.563, 18.099], [2.831, 10.012, 22.261], [6.336, 10.01, 22.259], [0.91, 4.268, 17.931], [4.584, 3.347, 21.782], [2.848, 6.673, 16.276], [6.336, 8.638, 23.729], [9.834, 8.636, 23.74], [8.095, 8.599, 21.777], [4.512, 1.76, 18.026], [2.832, 6.198, 23.789], [6.281, 9.76, 20.07], [4.584, 0.623, 21.973], [9.831, 4.757, 22.265], [8.083, 5.875, 21.969], [6.335, 0.945, 23.787], [2.95, 9.663, 20.112], [8.01, 8.288, 19.692], [4.583, 7.345, 23.361], [2.832, 5.677, 18.009], [1.076, 8.599, 21.777], [8.086, 3.349, 21.78], [9.749, 9.708, 20.076], [6.293, 7.136, 19.885], [8.281, 1.628, 18.036], [1.083, 0.626, 21.972], [2.83, 4.758, 22.267], [4.582, 5.872, 21.974], [1.025, 3.1, 19.681], [6.358, 1.946, 19.718], [6.335, 3.387, 23.735], [4.62, 4.401, 18.259], [8.086, 0.626, 21.969], [9.962, 1.974, 15.632], [1.091, 6.766, 18.225], [1.083, 3.348, 21.785], [2.83, 8.638, 23.729], [6.334, 6.197, 23.788], [8.086, 2.093, 23.363], [6.334, 4.759, 22.264], [6.41, 5.578, 18.378], [4.585, 8.597, 21.777], [3.027, 7.133, 19.604], [1.203, 9.624, 18.282], [6.355, 0.526, 18.264], [6.638, 8.182, 15.786], [2.772, 1.887, 19.822], [9.848, 4.48, 20.107], [8.085, 7.345, 23.36], [8.282, 4.23, 18.043], [9.829, 3.385, 23.739], [9.858, 0.288, 18.381], [2.804, 0.441, 18.347], [1.08, 7.346, 23.362], [2.76, 4.419, 20.053], [9.83, 6.193, 23.789], [9.834, 10.007, 22.263], [9.834, 0.942, 23.79], [1.081, 5.874, 21.973], [4.648, 8.344, 19.599], [9.854, 1.9, 20.0], [4.585, 9.64, 17.923], [9.837, 5.772, 18.35], [2.834, 3.388, 23.74], [1.083, 2.092, 23.367], [1.388, 2.712, 16.246], [9.794, 7.225, 19.827], [0.94, 10.094, 14.793], [8.644, 8.166, 16.175], [6.382, 4.333, 16.417], [0.509, 4.158, 14.598], [2.456, 0.919, 16.375], [4.629, 6.954, 14.107], [6.448, 4.465, 20.084], [9.806, 9.852, 16.544], [8.003, 6.899, 18.061], [7.96, 2.933, 16.268], [4.896, 6.888, 17.768], [4.809, 3.066, 16.354], [1.791, 1.989, 14.198], [8.207, 3.269, 14.308], [9.968, 2.721, 13.713], [9.939, 8.209, 14.605], [0.917, 1.706, 18.086], [0.927, 6.395, 14.793], [6.437, 1.629, 16.376], [4.641, 7.831, 15.913], [9.692, 6.347, 16.37]]}, "structure_after_r2SCAN": {"cell_angstrom": [10.5, 10.5, 29.0], "elements": "O Si Si O O Si Si O O Si O O Si O O O O O Si O O O O O O O O O Si O O Si O O O Si Si O O O Si O O O Si O O Si O O Si Si Si O Si O O O O Si O O Si Si Si O Si Si O O O O Hf Hf O Hf Hf O O O Hf Hf O O O O O O O O O O Hf O O O Hf Hf Hf O O O O O O Hf O Hf O O O O O O O O O Hf Hf Hf O O O Hf O O O Hf O O Hf Hf Hf O O Hf O O Hf O O Hf O Hf Zr O Pm Zr O O O O O O O Zr O Zr O O Zr O O Pm O Zr O", "tags": "10001011111010010011000010101010111011110000100001011100011010100010011012111211221212221212222112122111222112121122222121111112121121222211112211111111111111111111111", "positions_angstrom": [[10.371, 0.039, 10.046], [2.773, 7.508, 6.091], [5.548, 6.995, 6.896], [3.584, 1.217, 7.836], [2.717, 2.072, 10.072], [3.217, 6.475, 8.602], [0.032, 4.973, 10.549], [3.19, 3.274, 12.356], [4.16, 10.315, 10.066], [4.554, 10.143, 11.638], [8.351, 2.496, 9.19], [2.497, 7.604, 7.691], [3.334, 1.989, 13.331], [8.548, 8.969, 5.934], [0.393, 4.509, 6.67], [0.882, 8.916, 11.998], [6.854, 7.806, 7.408], [10.115, 5.268, 9.033], [3.931, 1.256, 9.385], [4.268, 8.625, 12.014], [9.142, 8.653, 8.504], [6.147, 5.694, 6.134], [2.276, 0.732, 5.704], [8.913, 0.657, 7.471], [1.387, 4.131, 10.683], [10.33, 0.14, 5.326], [10.555, 0.735, 12.697], [8.212, 4.478, 7.377], [10.277, 10.066, 11.614], [4.796, 1.503, 5.554], [9.385, 3.963, 11.247], [2.027, 4.667, 6.624], [2.748, 6.785, 10.14], [8.673, 9.743, 11.847], [5.282, 2.093, 9.78], [0.05, 9.358, 8.924], [5.468, 3.696, 9.585], [3.602, 0.617, 12.505], [6.103, -0.041, 11.973], [3.111, 8.594, 14.51], [6.69, 4.342, 6.835], [7.545, 0.778, 5.21], [4.416, 7.71, 5.939], [2.776, 3.269, 6.214], [7.53, 0.258, 11.315], [5.593, 3.934, 7.977], [2.401, 5.958, 5.656], [9.656, 5.201, 7.486], [9.346, 6.672, 6.875], [7.949, 1.831, 11.648], [8.824, 0.057, 5.939], [2.85, 3.51, 10.803], [1.452, 7.47, 11.062], [0.835, 8.195, 9.691], [1.202, 10.078, 6.031], [2.55, 5.073, 8.112], [4.798, 6.534, 8.256], [0.245, 6.328, 11.369], [4.109, 4.353, 10.173], [6.364, 1.635, 5.967], [6.787, 4.078, 10.473], [6.475, 1.238, 7.549], [8.092, 3.123, 10.662], [3.366, 1.736, 6.321], [7.773, 1.135, 8.533], [0.888, 9.844, 7.622], [3.646, 7.739, 13.201], [8.456, 7.984, 7.199], [6.737, 3.186, 5.722], [2.328, 7.008, 12.566], [7.408, 0.11, 9.708], [1.851, 8.677, 5.438], [4.656, 2.471, 19.522], [4.831, 1.558, 23.126], [4.549, 2.267, 14.328], [8.411, 2.509, 19.493], [1.472, 7.622, 19.46], [3.08, 0.409, 23.55], [3.13, 3.519, 16.448], [8.19, 9.062, 17.865], [3.078, 9.475, 22.023], [6.583, 9.474, 22.021], [0.769, 3.564, 17.653], [4.83, 2.81, 21.544], [3.083, 6.33, 16.124], [6.583, 8.101, 23.491], [10.081, 8.1, 23.502], [8.342, 8.062, 21.539], [4.727, 1.185, 17.823], [3.078, 5.662, 23.551], [6.516, 9.277, 19.797], [4.831, 0.086, 21.735], [10.078, 4.22, 22.027], [8.33, 5.338, 21.731], [6.582, 0.409, 23.549], [3.206, 9.157, 19.858], [8.268, 7.766, 19.451], [4.83, 6.808, 23.123], [3.28, 5.259, 17.806], [1.322, 8.062, 21.539], [8.333, 2.812, 21.542], [9.98, 9.187, 19.871], [6.533, 6.645, 19.674], [8.479, 1.126, 17.832], [1.33, 0.089, 21.734], [3.077, 4.221, 22.029], [4.829, 5.336, 21.736], [1.216, 2.582, 19.445], [6.574, 1.456, 19.485], [6.582, 2.85, 23.497], [4.921, 3.861, 18.107], [8.333, 0.089, 21.731], [10.136, 1.739, 15.443], [1.434, 6.001, 18.195], [1.329, 2.811, 21.547], [3.076, 8.101, 23.491], [6.58, 5.66, 23.55], [8.333, 1.556, 23.125], [6.58, 4.222, 22.026], [6.686, 5.067, 18.175], [4.832, 8.061, 21.539], [3.349, 6.636, 19.442], [1.414, 9.01, 18.034], [6.616, 0.061, 18.02], [6.866, 7.829, 15.632], [2.972, 1.336, 19.597], [10.059, 3.968, 19.903], [8.332, 6.808, 23.122], [8.469, 3.759, 17.807], [10.076, 2.848, 23.501], [10.087, -0.203, 18.196], [2.983, -0.091, 18.077], [1.327, 6.809, 23.124], [2.972, 3.876, 19.778], [10.077, 5.656, 23.552], [10.081, 9.47, 22.025], [10.08, 0.405, 23.552], [1.328, 5.337, 21.736], [4.916, 7.866, 19.369], [10.066, 1.379, 19.777], [4.783, 9.071, 17.586], [10.064, 5.264, 18.102], [3.08, 2.851, 23.502], [1.33, 1.555, 23.129], [1.539, 2.309, 16.132], [10.047, 6.722, 19.57], [1.092, 9.87, 14.529], [8.925, 7.856, 15.943], [6.549, 3.871, 16.211], [0.711, 4.038, 14.416], [2.636, 0.501, 16.128], [4.755, 6.821, 13.919], [6.772, 3.98, 19.882], [10.036, 9.594, 16.271], [8.222, 6.387, 17.843], [8.16, 2.498, 16.058], [5.157, 6.368, 17.541], [5.006, 2.594, 16.201], [1.903, 1.787, 14.071], [8.385, 3.07, 14.177], [10.168, 2.637, 13.56], [10.212, 7.918, 14.4], [1.177, 1.122, 17.913], [1.236, 6.189, 14.669], [6.631, 1.175, 16.145], [4.884, 7.547, 15.802], [10.087, 6.161, 16.26]]}, "notes_on_the_results": {"known_limit": "Where our DFT code holds a lanthanide's 4f shell in the core, it uses pslibrary's PAW files with an added f projector. That projector was set by agreement with VASP, so a repeat in VASP isn't wholly independent. "}, "run_times": ["melt and quench of 2 cells with the learned potential PET-MAD, 64 runs (167 atoms): 2,367 to 5,759 s each on 4 vCPUs (AMD EPYC, Intel Xeon).", "r²SCAN relaxation in our DFT code, 127 runs (167 atoms): 127 to 958 s each on 16 vCPUs (AMD EPYC, Intel Xeon).", "HSE06 single point in our DFT code, 4 runs (167 atoms): 510 to 1,216 s each on 16 vCPUs (AMD EPYC, Intel Xeon)."]}